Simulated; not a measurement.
{"formula": "Li4BaAs2", "space_group": "R-3m", "property": "relaxed structure and formation energy", "method": {"name": "r²SCAN", "program": "dft", "known_error": "On compounds other than oxides and halides in our tests, it missed measured formation enthalpies by 0.06 eV per atom and volumes by 1.6% on average. Its competing phases and elements may have used any of our builds. Put on one zero, their energies agreed within 0.13 meV per atom in nine of ten, but about one magnetic run in fifty ended in another state."}, "notes": ["A learned potential took the relaxation's first steps, and DFT finished it. No distortion of lower symmetry was looked for, except any that an order of spins or orbitals brings, so the crystal may be unstable against one.", "The hull is built from a list of measured and predicted phases of these elements, in the same method. Most of those were relaxed by a learned potential and then loosely by DFT, which in a few left the potential's cell as it was.", "A label such as Li1 counts that element's sites, in the structure's order.", "The formation energy is relative to bcc Li, bcc Ba and black As (not its usual form).", "Our list of phases has no other structure of this formula, so none was compared."], "structure": {"cell": {"a": 4.472, "c": 25.068}, "sites": [["Li", "6c", 0, 0, 0.1384], ["Li", "6c", 0, 0, 0.4344], ["Ba", "3a", 0, 0, 0], ["As", "6c", 0, 0, 0.2428]], "relaxed_in": "r²SCAN", "before_relaxation": {"source": "a calculated one, made by putting other elements into a structure from the Materials Project or the Crystallography Open Database and relaxing it with the learned potential PET-OMat", "space_group": "R-3m", "cell": {"a": 4.488, "c": 25.181}, "sites": [["Li", "6c", 0, 0, 0.1384], ["Li", "6c", 0, 0, 0.4351], ["Ba", "3a", 0, 0, 0], ["As", "6c", 0, 0, 0.2428]]}}, "values": {"formation_energy_eV_per_atom": -0.991, "energy_above_hull_meV_per_atom": 0, "cohesive_energy_eV_per_atom": 3.0, "band_gap_eV": 1.02, "gap_is_direct": false, "least_direct_gap_eV": 1.6, "density_g_per_cm3": 3.61, "volume_Å3_per_atom": 20.67, "magnetic_order": "none", "dimensions_of_bonding": 3, "is_polar": false, "nearest_neighbours_Å": {"Li–As": 2.6, "Ba–As": 3.44}, "neighbours": {"Li1": "4 As (1 at 2.62 and 3 at 2.85 Å) and 3 Li at 2.75 Å [LiAs₄ tetrahedron, angles 104 to 115°]", "Li2": "3 As at 2.60 Å [LiAs₃ trigonal plane]", "Ba": "6 As at 3.44 Å [BaAs₆ octahedron, angles 81 to 99°]", "As": "7 Li (3 at 2.60, 1 at 2.62 and 3 at 2.85 Å) and 3 Ba at 3.44 Å"}, "shortest_distances_of_other_pairs_Å": {"Li–Ba": 3.47}, "lowest_mixture_of_other_formulas": [{"formula": "Li3As", "space_group": "P6_3/mmc", "share_of_atoms": 0.571, "formation_energy_eV_per_atom": -0.823, "structure_is_from": "the Materials Project"}, {"formula": "LiBaAs", "space_group": "P6_3/mmc", "share_of_atoms": 0.429, "formation_energy_eV_per_atom": -1.184, "structure_is_by_analogy": true}], "energy_above_that_mixture_meV_per_atom": -13}, "notes_on_the_results": {"notes": ["Through its 4 As, Li1 shares a face with 1 Ba, edges with 6 Li, and corners with 12 Li (Li–As–Li 84 to 149°) and 9 Ba. Through its 3 As, Li2 shares edges with 3 Li and 3 Ba, and corners with 12 Li (Li–As–Li 84 to 149°) and 3 Ba. Through its 6 As, Ba shares faces with 2 Li, edges with 6 Li and 6 Ba, and corners with 24 Li.", "The relaxed crystal is itself among the listed phases, one from OQMD.", "No moments survive from a start with parallel spins.", "The band gap is indirect, from Γ to the zone-boundary point k = (0, 0.5, 1). The least direct gap lies at Γ. Here k is in the reciprocal axes of the conventional cell.", "At its size, the gap in r²SCAN is typically 20 to 40% too narrow, by our tests, and can be under half the real one."]}, "run_times": {"relaxation_and_ground_state": ["r²SCAN single point, 2 runs (7 atoms): 8 s (338 k-points) and 10 s (64 k-points, spin-polarised) on 4 vCPUs (Intel Xeon).", "r²SCAN relaxation (7 atoms, 196 k-points, 5 steps): 12 s on 4 vCPUs (Intel Xeon).", "r²SCAN single point with band energies, 2 runs (7 atoms, 64 k-points): 5 s (bands at 9 k-points) and 11 s (bands at 51 k-points) on 4 vCPUs (Intel Xeon).", "Together these used 3.1 vCPU-minutes."]}}